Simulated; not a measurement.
{"formula": "TiV3Mo4", "space_group": "P4/mmm", "property": "electric field gradients and quadrupole couplings", "method": {"name": "r²SCAN", "program": "dft", "known_error": "In our tests on 74 crystals, 83 quadrupole couplings of various elements lay typically 10% from the measured ones, and within 25% four times in five, though small ones can be far off."}, "notes": ["The gradients are for atoms at rest. Vzz is the tensor's principal value of largest size. A coupling is the size of eQVzz/h, for the isotope's tabulated quadrupole moment Q (Stone, IAEA, INDC(NDS)-0833, 2021). A site's number counts its element's sites in the structure's order."], "caution": "Some of these results are doubtful; see the notes after them.", "structure": {"cell": {"a": 4.347, "c": 6.18}, "sites": [["Ti", "1a", 0, 0, 0], ["V", "1b", 0, 0, 0.5], ["V", "1c", 0.5, 0.5, 0], ["V", "1d", 0.5, 0.5, 0.5], ["Mo", "4i", 0, 0.5, 0.2546]], "relaxed_in": "r²SCAN", "starting_structure": "a calculated one from the Alexandria database"}, "values": {"sites": {"Ti": {"Vzz_1e21_V_per_m2": null}, "V1": {"Vzz_1e21_V_per_m2": -0.26, "asymmetry": 0.0, "Vzz_axis": "along c", "isotope": "51V", "quadrupole_coupling_size_MHz": 0.325, "highest_NQR_line_MHz": 0.07}, "V2": {"Vzz_1e21_V_per_m2": 0.32, "asymmetry": 0.0, "Vzz_axis": "along c", "isotope": "51V", "quadrupole_coupling_size_MHz": 0.408, "highest_NQR_line_MHz": 0.087}, "V3": {"Vzz_1e21_V_per_m2": -0.51, "asymmetry": 0.0, "Vzz_axis": "along c", "isotope": "51V", "quadrupole_coupling_size_MHz": 0.642, "highest_NQR_line_MHz": 0.138}, "Mo": {"Vzz_1e21_V_per_m2": -1.58, "asymmetry": 0.78, "isotope": "95Mo", "quadrupole_coupling_size_MHz": 0.842, "highest_NQR_line_MHz": 0.231}}}, "ground_state": {"method": "r²SCAN", "program": "dft", "energy_above_hull_meV_per_atom": 40, "magnetic_order": "none"}, "notes_on_the_results": {"notes": ["In 10²¹ V/m², Vzz comes out as +0.19 (asymmetry 0.00) at Ti. That isn't given as a value, since it changes much with the k-points.", "At V1, a coarser mesh of k-points changes the gradient by 19%.", "At V2, a coarser mesh of k-points changes the gradient by 8%.", "By Löwdin's projections, V1's d orbitals hold 3.92 electrons, and dxy + dx²−y² − (dxz + dyz)/2 − dz² is −0.01, with z along the axis of Vzz; V2's d orbitals hold 3.90 electrons, and dxy + dx²−y² − (dxz + dyz)/2 − dz² is +0.01, with z along the axis of Vzz; V3's d orbitals hold 3.92 electrons, and dxy + dx²−y² − (dxz + dyz)/2 − dz² is −0.02, with z along the axis of Vzz. These counts move charge from anions to cations, so they compare only between sites with like neighbours, and to about 0.03 electron. A positive imbalance makes Vzz more positive, but uneven p orbitals, which aren't counted, often outweigh it.", "At Mo, a coarser mesh of k-points may change the gradient by up to a quarter, or by 0.04 × 10²¹ V/m² where it is small."]}, "run_times": {"this_property": ["r²SCAN single point with electric field gradients (8 atoms, 3,388 k-points): 16 s on 16 vCPUs (AMD EPYC).", "r²SCAN single point with electric field gradients (8 atoms, 1,694 k-points): 26 s on 4 vCPUs (AMD EPYC).", "r²SCAN single point (8 atoms, 720 k-points): 19 s on 4 vCPUs (AMD EPYC).", "Together these used 7.3 vCPU-minutes."]}}